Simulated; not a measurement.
{"material": "amorphous SiO₂/largely crystalline HfO₂ with an oxide layer of 75% Lu and 25% V", "family": "dipole layers between amorphous silica and largely crystalline hafnia", "design": {"dopant": "Lu", "codopant": "V", "share": 25}, "added_cations_1e14_per_cm2": {"Lu": 5.44, "V": 1.81}, "method": "Learned potentials made this structure. NEP89 quenched the two films, and PET-MAD relaxed them, and then, with every mass set to 25 u, melted the middle of the stack at 5000 K, held it at 3200 K for 4.5 ps, cooled it to 1400 K in 9 ps and then to 100 K, and relaxed it. r²SCAN at 500 eV (PAW, Γ point, dipole correction) then relaxed it for up to 12 steps, towards 0.12 eV/Å. Atoms tagged 0 stayed where the potentials put them, and those tagged 2 moved as one body. The undoped stacks' and crystalline oxides' values were calculated beforehand in the DFT code, with the same PAW files. A threshold shift is the vacuum step of a blank, which is the same stack with a layer of HfO₂, less this stack's.", "check_against_measurements": "This method missed its check: for six elements, differences between mean shifts were 0.32 V off, where 0.25 was allowed and predicting no change gives 0.44. That supports a large change's direction, and not its size. The other quantities are unchecked. No measured shift was compared for Lu. No measured shift was compared for V.", "limits": "There is no silicon channel, gate metal or fixed charge, and the layer was put at the interface by hand. The potentials have no explicit long-range electrostatics. PET-MAD's energies favour large dipoles more than r²SCAN's do, so it probably exaggerates differences between layers. The slab's free faces can set its gap. The melt's height is fixed by an assumed volume for each oxide, which the added thickness mostly repeats.", "note": "This is one small glass. Its step scatters from glass to glass by 0.6 to 1.2 V, depending on the layer, so only the mean of many is a prediction. A state's shares are as the DFT code divides it among the atoms, and another division would give other shares.", "zero_of_the_shifts": "The blank only adds HfO₂ to HfO₂, which should shift nothing, yet its vacuum step lies 0.26 ± 0.05 V from that of the stack with no layer, for an unknown cause. So the zero of these shifts is unsure by about that much, and those from the blank were mostly more negative than the measured ones. This layer's mean shift is negative from the blank and positive from the stack with no layer, so the calculation doesn't show which way it moves a threshold.", "threshold_shift_of_all_cells_V": {"mean": -0.107, "standard_error": 0.081, "cells": 127, "mean_from_the_stack_with_no_layer": 0.166}, "r2SCAN": {"vacuum_step_hafnia_less_silica_eV": -2.598, "slab_gap_eV": 2.265, "highest_filled_state_shares": {"O": 0.92, "Si": 0.03, "Hf": 0.0, "Lu": 0.05, "V": 0.0}, "lowest_empty_state_shares": {"O": 0.28, "Si": 0.0, "Hf": 0.03, "Lu": 0.01, "V": 0.68}, "threshold_shift_V": 1.496, "largest_force_left_eV_per_angstrom": 0.053, "dopants": {"Lu": {"effective_coordination_number": 5.17, "oxygen_bond_angstrom": 2.217, "share_of_its_oxygens_on_Si": 0.65, "share_of_its_oxygens_on_Hf": 0.22}, "V": {"effective_coordination_number": 3.73, "oxygen_bond_angstrom": 1.718, "share_of_its_oxygens_on_Si": 0.12, "share_of_its_oxygens_on_Hf": 0.5}}, "Si_O_Si_bridges": 39, "oxygens_on_one_Si": 18, "O_O_bonds": 0}, "structure_from_the_learned_potentials": {"cell_angstrom": [10.5, 10.5, 29.0], "elements": "O Si O Si O O Si Si O Si O Si O O O O Si O O O O Si Si O O O Si O O O O O Si O O O O Si O O O O Si O O Si Si Si O O O Si O O Si O O O O O O Si Si O O O O O Si Si Si Si O O O O O Hf O Hf O Hf O O O O Hf O O O Hf O O O Hf Hf O O O O O Hf O O O Hf O O O O O Hf Hf Hf Hf Hf Hf O O Hf O O O O Hf Hf O Hf O O Hf O Hf O O O O Hf Hf Hf O O O O Lu V O O O Lu O O O O Lu Lu O O O O Lu O V O Lu O", "tags": "1100011110000011101010000110011010101000100101000000110010011111111111001212111211112212122112111112212212221221121221222122121222221111221212111111111111111111111111", "positions_angstrom": [[4.742, 9.077, 16.673], [7.123, 2.476, 11.078], [5.775, 4.204, 5.389], [0.482, 7.724, 6.033], [7.397, 4.171, 7.399], [2.82, 3.586, 9.753], [5.697, 10.473, 10.534], [3.749, 9.741, 15.594], [9.486, 3.226, 16.884], [7.151, 4.893, 5.952], [1.87, 5.605, 8.268], [2.647, 4.184, 8.278], [4.549, 8.046, 6.291], [10.038, 4.964, 7.264], [7.062, 2.741, 9.497], [5.832, 5.881, 10.783], [5.691, 7.067, 9.747], [0.224, 9.252, 5.488], [7.16, 7.856, 9.758], [6.677, 8.81, 7.403], [5.953, 1.375, 11.412], [1.114, 0.074, 5.941], [10.056, 5.0, 5.633], [2.691, 8.866, 8.194], [0.391, 0.531, 7.309], [1.631, 5.367, 11.71], [5.748, 5.027, 12.145], [0.072, 7.45, 7.608], [1.223, 1.496, 5.16], [10.237, 5.958, 9.794], [0.897, 1.409, 11.612], [8.544, 4.627, 5.129], [3.327, 9.177, 9.7], [0.797, 4.043, 5.153], [3.286, 1.108, 12.411], [3.434, 2.932, 5.444], [6.955, 10.392, 9.522], [5.918, 7.465, 6.922], [4.088, 4.281, 7.543], [10.306, 6.548, 5.151], [3.856, 9.136, 14.115], [8.363, 1.619, 7.494], [0.286, 5.98, 8.289], [10.463, 3.606, 10.908], [2.669, 10.062, 5.994], [9.755, 6.254, 13.843], [9.507, 0.617, 8.117], [7.537, 9.067, 8.749], [5.611, 6.534, 8.214], [2.092, 7.518, 5.981], [8.942, 9.605, 8.221], [4.738, 3.371, 6.347], [8.585, 1.938, 11.584], [9.94, 1.282, 9.514], [7.131, 2.637, 7.884], [1.788, 3.089, 7.406], [9.594, 5.762, 12.3], [5.706, 2.26, 7.117], [6.842, 6.506, 5.985], [9.37, 9.28, 16.255], [4.33, 10.471, 9.635], [10.061, 2.038, 10.902], [3.75, 5.524, 16.476], [4.286, 7.881, 10.016], [2.401, 4.64, 16.632], [1.157, 10.274, 13.518], [5.631, 9.417, 11.713], [2.253, 9.562, 10.941], [1.96, 0.21, 12.141], [0.127, 5.219, 11.182], [1.808, 2.898, 5.769], [3.081, 8.616, 6.628], [9.117, 2.784, 19.774], [1.995, 9.049, 23.867], [3.994, 2.953, 18.005], [5.496, 9.047, 23.863], [7.225, 5.618, 18.157], [0.156, 6.677, 19.63], [0.241, 0.457, 18.059], [3.746, 2.65, 23.43], [7.144, 2.819, 15.49], [3.682, 1.84, 19.688], [5.031, 4.455, 16.196], [3.686, 6.567, 15.309], [3.748, 4.119, 22.039], [7.248, 4.118, 22.048], [3.804, 6.68, 19.806], [2.004, 6.606, 23.812], [7.254, 7.353, 15.81], [0.245, 4.122, 22.051], [7.245, 2.645, 23.434], [5.465, 7.933, 20.028], [3.708, 0.368, 18.343], [8.995, 6.605, 23.819], [7.238, 7.012, 19.708], [8.832, 4.36, 18.514], [1.88, 2.729, 19.72], [0.504, 8.352, 18.524], [1.978, 5.878, 20.163], [1.999, 3.798, 23.859], [7.25, 1.393, 21.848], [5.205, 9.353, 18.578], [3.754, 6.648, 21.853], [0.238, 1.396, 21.853], [9.114, 7.761, 13.914], [5.498, 5.237, 22.336], [0.243, 9.368, 22.054], [7.248, 6.646, 21.857], [1.317, 1.992, 15.729], [3.744, 9.367, 22.047], [8.994, 3.797, 23.867], [0.532, 0.258, 15.344], [1.954, 9.75, 18.351], [3.747, 7.899, 23.44], [0.296, 1.615, 19.792], [0.245, 7.901, 23.447], [8.996, 5.238, 22.343], [1.86, 0.154, 20.204], [5.497, 1.354, 23.799], [7.246, 7.898, 23.444], [3.744, 1.393, 21.848], [8.951, 0.209, 20.127], [7.248, 9.365, 22.049], [5.497, 6.603, 23.813], [9.077, 9.488, 18.396], [0.244, 2.65, 23.437], [5.726, 0.23, 20.037], [5.497, 10.481, 22.33], [0.248, 6.648, 21.862], [8.994, 9.049, 23.871], [1.994, 10.485, 22.336], [5.493, 3.796, 23.86], [5.508, 4.179, 18.471], [9.051, 5.171, 14.849], [7.865, 0.749, 17.768], [8.945, 5.497, 20.227], [1.994, 1.358, 23.804], [8.994, 10.485, 22.337], [7.273, 1.614, 19.675], [1.999, 5.238, 22.337], [5.531, 2.774, 20.007], [8.992, 1.355, 23.81], [7.088, 9.729, 14.461], [5.47, 5.406, 20.18], [6.92, 5.254, 15.262], [8.251, 2.029, 16.422], [6.246, 5.791, 13.451], [9.199, 1.191, 15.29], [4.218, 0.82, 15.34], [5.224, 0.043, 13.392], [9.002, 7.972, 19.842], [2.304, 3.868, 14.096], [3.286, 8.372, 18.928], [4.21, 4.58, 12.374], [2.622, 3.265, 11.76], [3.371, 2.698, 15.859], [10.386, 5.507, 18.035], [6.739, 3.747, 11.955], [2.169, 9.762, 16.241], [0.785, 6.183, 14.369], [2.766, 5.9, 13.527], [4.242, 5.921, 17.99], [8.114, 8.586, 15.121], [7.171, 3.073, 18.119], [0.608, 4.254, 15.605], [7.166, 8.685, 18.343]]}, "structure_after_r2SCAN": {"cell_angstrom": [10.5, 10.5, 29.0], "elements": "O Si O Si O O Si Si O Si O Si O O O O Si O O O O Si Si O O O Si O O O O O Si O O O O Si O O O O Si O O Si Si Si O O O Si O O Si O O O O O O Si Si O O O O O Si Si Si Si O O O O O Hf O Hf O Hf O O O O Hf O O O Hf O O O Hf Hf O O O O O Hf O O O Hf O O O O O Hf Hf Hf Hf Hf Hf O O Hf O O O O Hf Hf O Hf O O Hf O Hf O O O O Hf Hf Hf O O O O Lu V O O O Lu O O O O Lu Lu O O O O Lu O V O Lu O", "tags": "1100011110000011101010000110011010101000100101000000110010011111111111001212111211112212122112111112212212221221121221222122121222221111221212111111111111111111111111", "positions_angstrom": [[4.629, 8.842, 16.543], [7.106, 2.452, 11.08], [5.775, 4.204, 5.389], [0.482, 7.724, 6.033], [7.397, 4.171, 7.399], [2.824, 3.564, 9.742], [5.687, 10.468, 10.501], [3.638, 9.526, 15.475], [9.368, 3.002, 16.737], [7.151, 4.893, 5.952], [1.87, 5.605, 8.268], [2.647, 4.184, 8.278], [4.549, 8.046, 6.291], [10.038, 4.964, 7.264], [7.075, 2.732, 9.502], [5.814, 5.885, 10.789], [5.688, 7.069, 9.743], [0.224, 9.252, 5.488], [7.155, 7.858, 9.76], [6.677, 8.81, 7.403], [5.922, 1.359, 11.396], [1.114, 0.074, 5.941], [10.056, 5.0, 5.633], [2.691, 8.866, 8.194], [0.391, 0.531, 7.309], [1.551, 5.246, 11.669], [5.722, 5.003, 12.127], [0.072, 7.45, 7.608], [1.223, 1.496, 5.16], [10.207, 5.966, 9.783], [0.868, 1.402, 11.64], [8.544, 4.627, 5.129], [3.319, 9.166, 9.682], [0.797, 4.043, 5.153], [3.239, 1.017, 12.425], [3.434, 2.932, 5.444], [6.944, 10.401, 9.498], [5.918, 7.465, 6.922], [4.088, 4.281, 7.543], [10.306, 6.548, 5.151], [3.768, 8.965, 13.981], [8.363, 1.619, 7.494], [0.286, 5.98, 8.289], [10.378, 3.54, 10.747], [2.669, 10.062, 5.994], [9.644, 6.09, 13.765], [9.507, 0.617, 8.117], [7.537, 9.067, 8.749], [5.611, 6.534, 8.214], [2.092, 7.518, 5.981], [8.942, 9.605, 8.221], [4.738, 3.371, 6.347], [8.556, 1.896, 11.613], [9.928, 1.166, 9.554], [7.131, 2.637, 7.884], [1.788, 3.089, 7.406], [9.489, 5.569, 12.242], [5.706, 2.26, 7.117], [6.842, 6.506, 5.985], [9.294, 9.092, 16.137], [4.312, 10.468, 9.626], [10.019, 1.98, 10.9], [3.596, 5.339, 16.367], [4.27, 7.87, 10.008], [2.27, 4.441, 16.574], [1.075, 10.139, 13.442], [5.639, 9.378, 11.65], [2.213, 9.54, 10.895], [1.903, 0.145, 12.111], [0.055, 5.121, 11.113], [1.808, 2.898, 5.769], [3.081, 8.616, 6.628], [9.001, 2.582, 19.599], [1.866, 8.854, 23.691], [3.894, 2.722, 17.835], [5.367, 8.852, 23.686], [7.094, 5.413, 17.95], [0.029, 6.458, 19.447], [0.132, 0.256, 17.876], [3.618, 2.455, 23.253], [7.012, 2.648, 15.344], [3.573, 1.629, 19.515], [4.87, 4.284, 16.026], [3.478, 6.462, 15.29], [3.62, 3.924, 21.862], [7.119, 3.923, 21.871], [3.672, 6.478, 19.644], [1.876, 6.411, 23.635], [7.201, 7.197, 15.747], [0.116, 3.927, 21.874], [7.116, 2.45, 23.257], [5.333, 7.724, 19.878], [3.582, 0.147, 18.2], [8.866, 6.41, 23.642], [7.1, 6.804, 19.526], [8.703, 4.158, 18.333], [1.765, 2.523, 19.554], [0.379, 8.149, 18.393], [1.846, 5.673, 19.999], [1.87, 3.603, 23.682], [7.121, 1.198, 21.671], [5.077, 9.144, 18.435], [3.625, 6.452, 21.676], [0.109, 1.201, 21.676], [9.014, 7.606, 13.798], [5.37, 5.041, 22.159], [0.114, 9.173, 21.877], [7.12, 6.451, 21.68], [1.202, 1.828, 15.612], [3.615, 9.172, 21.87], [8.865, 3.602, 23.69], [0.419, 0.094, 15.26], [1.831, 9.533, 18.194], [3.618, 7.703, 23.263], [0.182, 1.416, 19.61], [0.116, 7.706, 23.27], [8.867, 5.042, 22.166], [1.724, -0.05, 20.039], [5.368, 1.158, 23.623], [7.117, 7.703, 23.267], [3.616, 1.197, 21.671], [8.835, 0.006, 19.962], [7.119, 9.17, 21.872], [5.368, 6.408, 23.636], [8.959, 9.274, 18.255], [0.115, 2.454, 23.261], [5.593, 0.042, 19.882], [5.368, 10.286, 22.154], [0.119, 6.453, 21.685], [8.865, 8.854, 23.695], [1.865, 10.29, 22.159], [5.364, 3.6, 23.683], [5.382, 3.966, 18.315], [8.944, 5.017, 14.783], [7.739, 0.548, 17.609], [8.815, 5.281, 20.045], [1.865, 1.162, 23.627], [8.865, 10.29, 22.16], [7.158, 1.418, 19.502], [1.87, 5.043, 22.16], [5.414, 2.582, 19.853], [8.863, 1.159, 23.634], [6.989, 9.58, 14.411], [5.359, 5.208, 20.017], [6.826, 5.098, 15.239], [8.117, 1.829, 16.259], [6.184, 5.759, 13.455], [9.072, 1.002, 15.132], [4.107, 0.614, 15.287], [5.162, -0.082, 13.347], [8.874, 7.745, 19.679], [2.244, 3.753, 14.013], [3.154, 8.159, 18.777], [4.186, 4.53, 12.343], [2.618, 3.172, 11.73], [3.258, 2.531, 15.668], [10.244, 5.315, 17.838], [6.725, 3.732, 11.949], [2.06, 9.546, 16.106], [0.674, 6.033, 14.295], [2.678, 5.831, 13.443], [4.142, 5.708, 17.863], [8.029, 8.42, 15.014], [7.049, 2.872, 17.958], [0.496, 4.102, 15.513], [7.044, 8.486, 18.212]]}, "run_times": ["melt and quench of 2 cells with the learned potential PET-MAD, 64 runs (166 atoms): 2,154 to 5,784 s each on 4 vCPUs (AMD EPYC, Intel Xeon).", "r²SCAN relaxation, 128 runs (166 atoms): 105 to 1,331 s each on 16 vCPUs (AMD EPYC, Intel Xeon).", "HSE06 single point, 4 runs (166 atoms): 448 to 877 s each on 16 vCPUs (AMD EPYC, Intel Xeon)."]}